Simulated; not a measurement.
{"formula": "ZrCrSi2", "space_group": "Immm", "property": "Bader charges", "method": {"name": "r²SCAN, with Bader's analysis of the density", "program": "our DFT code", "known_error": "In our tests on over 100 crystals, our DFT code's and VASP's mean charges of an element differed by 0.01 e in the median, and by about 0.3 e at most, in perchlorates, where our DFT code's match a calculation with all the electrons."}, "notes": ["Sites are numbered by element in the order of the structure's list, and are given only where an element's atoms differ by 0.05 e or more.", "A Bader charge is not an oxidation state: in a salt it's usually smaller, and in an alloy it also counts how the atoms share the space.", "Our own script averages the atoms' charges, and gives any maximum of the density on a bond between two like atoms of a non-metal or metalloid to those atoms.", "Electrons between the atoms, as in an electride, count as an atom's unless the density has a maximum there.", "The remaining notes are on the crystal's structure and ground state.", "r²SCAN puts the magnetic metals Cr, Fe and Co too low in energy beside many of their compounds, so one that has been made can seem unstable, most of all where that element is among its competing phases.", "r²SCAN can give a metal moments that are too large, or that the real one lacks, and can choose the wrong order."], "structure": {"cell": {"a": 5.133, "b": 8.001, "c": 17.558}, "sites": [["Zr", "4i", 0, 0, 0.1405], ["Zr", "8l", 0, 0.2564, 0.4076], ["Cr", "4g", 0, 0.2505, 0], ["Cr", "8k", 0.25, 0.25, 0.25], ["Si", "4e", 0.254, 0, 0], ["Si", "4f", 0.2548, 0.5, 0], ["Si", "4i", 0, 0, 0.3004], ["Si", "4j", 0.5, 0, 0.2047], ["Si", "8l", 0, 0.3517, 0.1344]], "relaxed_in": "r²SCAN", "starting_structure": "a guess, made by putting other elements into another crystal's structure, and relaxing or resizing it with learned potentials"}, "values": {"mean_charges_e": {"Zr": 1.48, "Cr": 0.31, "Si": -0.9}, "charges_of_unlike_sites_e": {"Cr1": 0.19, "Cr2": 0.38, "Si1": -1.23, "Si2": -0.63, "Si3": -0.84, "Si4": -1.16, "Si5": -0.76}, "mean_basin_volumes_Å3": {"Zr": 13.6, "Cr": 11.6, "Si": 17.5}}, "ground_state": {"method": "r²SCAN", "program": "our DFT code", "energy_above_hull_meV_per_atom": 37, "magnetic_order": "antiferromagnetic"}, "run_times": {"this_property": ["Our DFT code, r²SCAN single point with Bader charges (24 atoms, 240 k-points, spin-polarised): 2.4 min on 16 vCPUs (Intel Xeon)."]}}